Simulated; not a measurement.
{"formula": "Ti6V2Mo", "space_group": "P-1", "property": "orbital make-up of the electronic states", "method": {"name": "r²SCAN, with Löwdin's projections of the states", "program": "our DFT code", "known_error": "In our tests on 61 crystals, our DFT code and VASP agreed within 0.05 eV on a centre and 1 point on a share nine times in ten, but another choice of orbitals often changes a share by 10 to 60% of itself, and typically moves a centre by 0.1 eV, or by 0.3 for an early metal's d and 0.7 for a metal's p."}, "notes": ["Our DFT code projects the states on free atoms' orbitals, made orthogonal by Löwdin's method, and our own script averages over energy, so counts and shares are approximate.", "A shell's centre is the mean energy of the middle 80% of its filled states, over all its element's atoms, and its marks are the means around their 10% and 90% points. Its count includes its share of the bonds, so a formally empty shell has one too.", "Energies are from the Fermi level, and states are counted down to −17 eV. A shell may have gaps between its marks, so its centre is a mean and needn't be a level. Weight in a distant band can pull a mark far out, and the centre too.", "Densities of states are of both spins, and are converged to about 5%, except beside narrow peaks and in dips. Those at the Fermi level are averaged over about 0.1 eV, so beside a steep edge they take in its tail.", "The rest of the states lies in shells that aren't named, such as most elements' outer s, or in no orbital, as between the atoms. Most metals' empty p shells aren't projected on, so their neighbours' counts and shares take in part of that weight.", "The remaining notes are on the crystal's structure and ground state.", "r²SCAN can give a metal moments that are too large, or that the real one lacks, and can choose the wrong order."], "values": {"filled_shells": {"Ti 3d": {"electrons_per_atom": 2.9, "centre_eV": -1.29, "lower_mark_eV": -2.7, "upper_mark_eV": -0.3}, "V 3d": {"electrons_per_atom": 3.9, "centre_eV": -1.35, "lower_mark_eV": -2.5, "upper_mark_eV": -0.4}, "Mo 4d": {"electrons_per_atom": 5.5, "centre_eV": -1.81, "lower_mark_eV": -3.1, "upper_mark_eV": -0.6}}, "states_at_the_fermi_level_per_eV_per_atom": 1.08, "mean_states_per_eV_per_atom_in_ranges_from_the_fermi_level": {"−1.5 to 0 eV": 1.5, "−0.3 to 0 eV": 1.19, "0 to 0.3 eV": 1.1, "0 to 1.5 eV": 1.01}, "shares_at_the_fermi_level_percent": {"Ti 3d": 62, "V 3d": 17, "Mo 4d": 5, "the rest": 16}, "states_at_the_fermi_level_per_eV_per_atom_of_its_element": {"Ti 3d": 1.01, "V 3d": 0.82, "Mo 4d": 0.51}}, "structure": {"cell": {"a": 2.862, "b": 6.852, "c": 7.686, "alpha": 99.53, "beta": 90.56, "gamma": 98.47}, "sites": [["Ti", "2i", 0.1559, 0.6834, 0.1084], ["Ti", "2i", 0.2909, 0.0038, 0.6656], ["Ti", "2i", 0.4336, 0.3421, 0.2352], ["V", "2i", 0.101, 0.3384, 0.5564], ["Mo", "1a", 0, 0, 0]], "relaxed_in": "r²SCAN", "starting_structure": "a calculated one from the Alexandria database"}, "ground_state": {"method": "r²SCAN", "program": "our DFT code", "energy_above_hull_meV_per_atom": 43, "magnetic_order": "antiferromagnetic"}, "notes_on_the_results": {"notes": ["Within 1.5 eV of the Fermi level the density of states, per eV and atom and averaged over about 0.1 eV, is highest (1.80) at −0.95 eV. It stays above half of that from −2.68 to +1.08 eV, which reaches beyond those 1.5 eV. Within 1.5 eV of the Fermi level it is lowest (0.61) at +1.30 eV."]}, "run_times": {"this_property": ["Our DFT code, r²SCAN single point with density of states (18 atoms, 210 k-points, 1,080-point k-mesh for the density of states, spin-polarised): 7.0 min on 16 vCPUs (AMD EPYC)."]}}